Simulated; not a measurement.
{"material": "amorphous Sn₀.₇La₀.₃O₁.₈₅ on GaN", "family": "amorphous insulators on GaN and silicon carbide", "design": {"channel": "GaN", "host": "Sn", "guest": "La", "share": 0.3, "nitrogen": 0}, "what": "one cell of amorphous Sn₀.₇La₀.₃O₁.₈₅", "formula": "La12Sn28O74", "method": "Quenched from the melt with the learned potential PET-MAD, which also gave the vibrations, and relaxed with its cell in r²SCAN (our DFT code). The gap with vibrations is from one snapshot, so its difference from the gap at rest is noisy. A gap is at Γ. It passes over one filled level for every 20 anions, and up to as many empty ones that are spread over fewer than ten atoms. The optical permittivity is from r²SCAN in VASP.", "check_against_measurements": {"summary": "Barriers for holes were compared with 18 photoemission values from three groups, mostly of simple oxides on GaN. A change of insulator within one group's values was 0.63 eV off, against 1.03 eV for predicting no change, but among the metal oxides alone it was hardly better than predicting no change. Barriers for electrons failed the same check (1.6 eV off, no better than no change), and oxynitrides, the interface's own dipole and the other properties are unchecked.", "properties": {"barrier for holes": {"bar": "missed, with an error in a change of 0.63 eV, where 0.5 was allowed and predicting no change gives 1.03", "least_change_taken_as_resolved": "0.65 eV"}}, "failed": {"barrier for electrons": "an error in a change of 1.63 eV, against a bar of 0.50 and 1.60 for predicting no change"}}, "known_limit": "Against 12 measured cases on GaN and SiC, ten of this method's conduction edges were within about 0.8 eV, as often high as low. MgO's was about 3 eV too low, and that of an oxide of Al and Ti 1.5 eV too high. So a change in the barrier for electrons between insulators was no better than predicting none.", "caveats": ["By our own rule, a cell is partly crystallised if its cations' strongest Bragg peak is over half a perfect crystal's. Glassy ones have 0.15 to 0.4 of it, and some lie between.", "The hybrid's gaps of these glasses can miss those of real films by about 2 eV either way. Silica's is 9.9 eV against a measured 8.9 (Afanas'ev and Stesmans, 2000), and MgO's barriers on GaN are 2.3 eV for holes and 0.1 for electrons, against a measured 1.2 and 2.8 (Supardan and colleagues, 2019)."], "quench_ps": 14.7, "partly_crystallised": false, "density_g_cm3": 6.0, "optical_permittivity_zz": 3.73, "gap_ev": {"r2scan": 2.193, "hse06": 3.189, "dielectric_dependent_pbe0": 4.089, "dielectric_dependent_pbe0_with_vibrations": 3.958}, "cations": {"La": {"anions_around": 6.833, "median_bond_angstrom": 2.474}, "Sn": {"anions_around": 5.536, "median_bond_angstrom": 2.052}}, "largest_force_left_ev_angstrom": 0.047, "structure_from_learned_potential": {"lattice_angstrom": [[11.937, 0.0, 0.0], [0.0, 11.937, 0.0], [0.0, 0.0, 11.937]], "sites_fractional": [["O", 0.7825, 0.7138, 0.4455], ["O", 0.4158, 0.4474, 0.3796], ["O", 0.3455, 0.2211, 0.4595], ["Sn", 0.0638, 0.6463, 0.7488], ["La", 0.4625, 0.9028, 0.6165], ["O", 0.9753, 0.0761, 0.2876], ["O", 0.4942, 0.3029, 0.5896], ["Sn", 0.1215, 0.1972, 0.949], ["Sn", 0.473, 0.3866, 0.2369], ["O", 0.7152, 0.7556, 0.7179], ["La", 0.0834, 0.3372, 0.6336], ["O", 0.1003, 0.8897, 0.3909], ["O", 0.6272, 0.451, 0.2075], ["La", 0.7484, 0.4351, 0.3539], ["Sn", 0.2206, 0.9811, 0.0667], ["La", 0.3169, 0.4858, 0.9978], ["Sn", 0.208, 0.2457, 0.3625], ["O", 0.6822, 0.1476, 0.4631], ["Sn", 0.3169, 0.97, 0.3708], ["O", 0.33, 0.2798, 0.2249], ["O", 0.331, 0.0333, 0.196], ["O", 0.9538, 0.9543, 0.7872], ["Sn", 0.8719, 0.0173, 0.9365], ["Sn", 0.1334, 0.8166, 0.5433], ["O", 0.2922, 0.1317, 0.9905], ["O", 0.2743, 0.3405, 0.6675], ["O", 0.6041, 0.5687, 0.7183], ["La", 0.9138, 0.6949, 0.0677], ["O", 0.1706, 0.7667, 0.7029], ["Sn", 0.6667, 0.6441, 0.5714], ["O", 0.1943, 0.0772, 0.3612], ["O", 0.5188, 0.0758, 0.6818], ["O", 0.8273, 0.2721, 0.2524], ["O", 0.1503, 0.4873, 0.0896], ["O", 0.0898, 0.2948, 0.256], ["Sn", 0.643, 0.0782, 0.7967], ["Sn", 0.9648, 0.2142, 0.1799], ["O", 0.1209, 0.8848, 0.166], ["O", 0.5572, 0.2562, 0.3182], ["O", 0.5427, 0.748, 0.5312], ["O", 0.4461, 0.3842, 0.8339], ["O", 0.5451, 0.0817, 0.1334], ["O", 0.8818, 0.8275, 0.2418], ["Sn", 0.0478, 0.4444, 0.9605], ["O", 0.6653, 0.9203, 0.2656], ["O", 0.9266, 0.7132, 0.81], ["O", 0.2567, 0.6264, 0.3063], ["O", 0.6012, 0.5057, 0.9711], ["O", 0.9729, 0.1451, 0.8825], ["O", 0.2002, 0.3958, 0.4465], ["Sn", 0.8542, 0.2534, 0.8061], ["Sn", 0.8568, 0.8436, 0.7079], ["O", 0.1007, 0.9775, 0.5957], ["O", 0.9222, 0.2125, 0.6519], ["Sn", 0.7312, 0.7697, 0.295], ["O", 0.3303, 0.8298, 0.2835], ["O", 0.297, 0.8573, 0.5044], ["O", 0.5375, 0.1828, 0.8858], ["O", 0.0915, 0.6817, 0.4461], ["La", 0.1079, 0.4989, 0.2857], ["Sn", 0.042, 0.0503, 0.4452], ["O", 0.621, 0.5359, 0.4522], ["La", 0.7859, 0.5468, 0.8244], ["O", 0.1316, 0.577, 0.8806], ["O", 0.1545, 0.9334, 0.9149], ["O", 0.7558, 0.638, 0.1862], ["O", 0.0914, 0.0948, 0.0851], ["O", 0.3829, 0.5416, 0.5887], ["O", 0.7017, 0.9398, 0.8957], ["O", 0.0486, 0.6692, 0.2052], ["O", 0.4335, 0.5353, 0.153], ["O", 0.3402, 0.871, 0.0343], ["Sn", 0.5162, 0.1863, 0.4714], ["Sn", 0.4042, 0.1665, 0.1163], ["Sn", 0.4489, 0.5229, 0.7386], ["Sn", 0.6321, 0.7841, 0.8805], ["O", 0.7485, 0.6924, 0.9472], ["O", 0.7483, 0.9813, 0.677], ["La", 0.4322, 0.6434, 0.3936], ["Sn", 0.9636, 0.9526, 0.1745], ["O", 0.3002, 0.9687, 0.7353], ["La", 0.7001, 0.1128, 0.2539], ["O", 0.188, 0.3457, 0.9147], ["La", 0.4926, 0.8811, 0.159], ["O", 0.9277, 0.507, 0.3904], ["O", 0.8862, 0.0174, 0.4871], ["O", 0.5466, 0.7409, 0.0262], ["La", 0.3138, 0.8021, 0.8601], ["Sn", 0.5819, 0.3418, 0.9321], ["O", 0.4637, 0.0241, 0.4345], ["Sn", 0.9346, 0.6266, 0.5051], ["O", 0.9304, 0.8893, 0.0197], ["O", 0.4984, 0.8344, 0.8004], ["O", 0.9624, 0.7769, 0.594], ["O", 0.8623, 0.0803, 0.1072], ["O", 0.907, 0.5246, 0.9843], ["O", 0.0402, 0.5424, 0.624], ["O", 0.7645, 0.1394, 0.9017], ["Sn", 0.1603, 0.7609, 0.2848], ["O", 0.9666, 0.3828, 0.8093], ["O", 0.7151, 0.2041, 0.7023], ["O", 0.736, 0.3588, 0.8699], ["Sn", 0.5982, 0.5978, 0.1169], ["Sn", 0.1313, 0.9959, 0.7608], ["La", 0.3718, 0.1966, 0.7592], ["O", 0.0019, 0.2958, 0.0377], ["O", 0.3686, 0.6111, 0.8503], ["O", 0.8136, 0.5685, 0.6123], ["Sn", 0.7975, 0.1161, 0.5826], ["O", 0.0816, 0.2084, 0.4827], ["O", 0.5654, 0.7113, 0.258], ["O", 0.1657, 0.1584, 0.7837], ["O", 0.474, 0.3166, 0.0676], ["Sn", 0.3549, 0.3854, 0.5255]]}, "structure_after_r2scan": {"lattice_angstrom": [[11.841, -0.021, -0.015], [-0.021, 12.172, 0.145], [-0.015, 0.145, 11.858]], "sites_fractional": [["O", 0.7854, 0.7189, 0.4459], ["O", 0.4209, 0.4461, 0.3775], ["O", 0.3442, 0.223, 0.4605], ["Sn", 0.0646, 0.6434, 0.7492], ["La", 0.4646, 0.9036, 0.6132], ["O", 0.9756, 0.0738, 0.2887], ["O", 0.4962, 0.2985, 0.588], ["Sn", 0.1198, 0.1961, 0.9471], ["Sn", 0.4741, 0.3858, 0.2341], ["O", 0.7156, 0.7597, 0.7191], ["La", 0.0811, 0.3405, 0.6296], ["O", 0.1009, 0.8938, 0.3916], ["O", 0.6285, 0.4546, 0.2075], ["La", 0.7502, 0.4314, 0.3538], ["Sn", 0.2221, 0.9838, 0.0667], ["La", 0.3132, 0.4825, 0.9937], ["Sn", 0.2065, 0.2462, 0.3621], ["O", 0.6796, 0.1434, 0.4655], ["Sn", 0.3149, 0.9701, 0.3682], ["O", 0.3305, 0.2778, 0.2239], ["O", 0.3319, 0.0331, 0.197], ["O", 0.954, 0.9534, 0.7902], ["Sn", 0.8705, 0.0186, 0.938], ["Sn", 0.1329, 0.8202, 0.5455], ["O", 0.2947, 0.134, 0.991], ["O", 0.2727, 0.3392, 0.6654], ["O", 0.6044, 0.5703, 0.7162], ["La", 0.9174, 0.6966, 0.0629], ["O", 0.1732, 0.7609, 0.7028], ["Sn", 0.669, 0.6474, 0.5702], ["O", 0.196, 0.0802, 0.3646], ["O", 0.5138, 0.0726, 0.6876], ["O", 0.8254, 0.2672, 0.2529], ["O", 0.1473, 0.4797, 0.0902], ["O", 0.0864, 0.2956, 0.2554], ["Sn", 0.6393, 0.0793, 0.801], ["Sn", 0.9638, 0.2109, 0.1807], ["O", 0.1227, 0.8878, 0.1685], ["O", 0.5579, 0.256, 0.3161], ["O", 0.5411, 0.7471, 0.5308], ["O", 0.4461, 0.3874, 0.8312], ["O", 0.5457, 0.0818, 0.1348], ["O", 0.8877, 0.8225, 0.2433], ["Sn", 0.0431, 0.4387, 0.9605], ["O", 0.6697, 0.9159, 0.2639], ["O", 0.9314, 0.714, 0.8142], ["O", 0.2569, 0.6281, 0.3074], ["O", 0.6054, 0.5049, 0.9684], ["O", 0.9717, 0.1436, 0.8786], ["O", 0.2006, 0.3947, 0.4427], ["Sn", 0.8512, 0.2535, 0.8053], ["Sn", 0.8596, 0.844, 0.7098], ["O", 0.1, 0.9768, 0.5982], ["O", 0.9177, 0.2189, 0.6491], ["Sn", 0.7337, 0.7666, 0.2911], ["O", 0.3302, 0.8308, 0.2862], ["O", 0.2969, 0.8628, 0.5069], ["O", 0.5367, 0.1876, 0.8864], ["O", 0.0918, 0.6888, 0.4457], ["La", 0.1088, 0.5009, 0.2843], ["Sn", 0.0432, 0.0517, 0.4476], ["O", 0.6297, 0.54, 0.4513], ["La", 0.7832, 0.5475, 0.8287], ["O", 0.1303, 0.5685, 0.88], ["O", 0.1529, 0.9338, 0.9188], ["O", 0.7578, 0.6406, 0.182], ["O", 0.0923, 0.0953, 0.0852], ["O", 0.385, 0.5365, 0.585], ["O", 0.6927, 0.9413, 0.9029], ["O", 0.0555, 0.6706, 0.1999], ["O", 0.433, 0.5315, 0.1464], ["O", 0.3431, 0.8777, 0.0329], ["Sn", 0.514, 0.1858, 0.4692], ["Sn", 0.4055, 0.1674, 0.1183], ["Sn", 0.4483, 0.5268, 0.7374], ["Sn", 0.632, 0.7865, 0.8797], ["O", 0.7466, 0.6925, 0.948], ["O", 0.7489, 0.9827, 0.6832], ["La", 0.4353, 0.64, 0.3914], ["Sn", 0.9638, 0.9515, 0.1779], ["O", 0.2985, 0.9602, 0.7372], ["La", 0.6992, 0.1083, 0.2576], ["O", 0.1844, 0.343, 0.9138], ["La", 0.4948, 0.8809, 0.158], ["O", 0.9275, 0.5116, 0.3924], ["O", 0.8862, 0.0204, 0.4914], ["O", 0.5429, 0.7398, 0.0239], ["La", 0.3138, 0.8012, 0.8628], ["Sn", 0.5809, 0.3438, 0.931], ["O", 0.462, 0.0276, 0.4313], ["Sn", 0.9348, 0.631, 0.5046], ["O", 0.9272, 0.8915, 0.0226], ["O", 0.496, 0.8278, 0.7953], ["O", 0.9626, 0.7794, 0.5941], ["O", 0.8615, 0.0779, 0.1088], ["O", 0.9069, 0.5242, 0.9892], ["O", 0.0424, 0.5455, 0.6221], ["O", 0.7625, 0.1386, 0.9042], ["Sn", 0.1602, 0.7622, 0.2876], ["O", 0.9632, 0.382, 0.8087], ["O", 0.7116, 0.2016, 0.7025], ["O", 0.7354, 0.3582, 0.8679], ["Sn", 0.599, 0.5982, 0.1122], ["Sn", 0.132, 0.9957, 0.7632], ["La", 0.3722, 0.1982, 0.7596], ["O", 0.9959, 0.2904, 0.0342], ["O", 0.3646, 0.6109, 0.8462], ["O", 0.8167, 0.5773, 0.6181], ["Sn", 0.7966, 0.1153, 0.5862], ["O", 0.0805, 0.2079, 0.4835], ["O", 0.567, 0.7108, 0.2544], ["O", 0.1683, 0.1542, 0.7846], ["O", 0.4781, 0.3151, 0.0685], ["Sn", 0.3571, 0.3835, 0.5237]]}, "run_times": ["r²SCAN and HSE06 on the channel's crystal in our DFT code (4 atoms): 11 s on 16 vCPUs (Intel Xeon).", "melt, quench and vibrations of the glass with PET-MAD, 6 runs (114 atoms): 973 to 2,774 s each on 4 vCPUs (AMD EPYC, Intel Xeon).", "r²SCAN relaxation of the glass in our DFT code, 6 runs (114 atoms): 178 to 932 s each on 16 vCPUs (AMD EPYC, Intel Xeon).", "levels of the glass in our DFT code, once with HSE06 and twice with dielectric-dependent PBE0, 6 runs (114 atoms): 423 to 770 s each on 16 vCPUs (AMD EPYC, Intel Xeon).", "melt and quench of the insulator on the channel with PET-MAD, 10 runs (291 atoms): 539 to 1,801 s each on 16 vCPUs (AMD EPYC, Intel Xeon).", "r²SCAN relaxation of the stack in our DFT code, 10 runs (381 atoms): 445 to 989 s each on 16 vCPUs (Intel Xeon)."]}